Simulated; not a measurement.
{"formula": "C25H20N2O8", "space_group": "P1", "property": "refractive index and optical absorption", "method": {"name": "r²SCAN+rVV10 by independent particles, moved to HSE06's gap, without excitons, local fields, phonons or spin–orbit coupling", "program": "dft", "known_error": "In our tests on three crystals of molecules or rare-gas atoms the refractive index was 6 to 9% too high, partly because their relaxed cells are denser than the measured ones."}, "notes": ["Local fields, which are strong in a molecule or a molecular ion, would lower the index most along its bonds, and can halve the birefringence, though they hardly changed a carbonate's.", "The onsets rest on HSE06's gap, which is too narrow in such crystals, and leave out excitons, which lower a real edge and so take back much of that error, or reverse it. In our two tests, that gap lay 0.3 and 0.4 eV above the measured edge of absorption.", "Coordinates of k are in the reciprocal axes of the conventional cell."], "caution": "Some of these results are doubtful; see the notes after them.", "structure": {"cell": {"a": 6.321, "b": 7.002, "c": 12.116, "alpha": 98.79, "beta": 99.58, "gamma": 91.02}, "sites": [["C", "1a", 0, 0, 0], ["C", "1a", 0.0231, 0.4841, 0.5055], ["C", "1a", 0.0288, 0.5337, 0.3128], ["C", "1a", 0.0189, 0.2007, 0.0202], ["C", "1a", 0.1221, 0.5618, 0.4269], ["C", "1a", 0.3518, 0.0601, 0.4687], ["C", "1a", 0.3751, 0.0717, 0.6685], ["C", "1a", 0.411, 0.958, 0.7638], ["C", "1a", 0.4122, 0.7565, 0.7464], ["C", "1a", 0.4396, 0.6575, 0.8381], ["C", "1a", 0.4451, 0.0614, 0.8738], ["C", "1a", 0.4704, 0.7637, 0.9464], ["C", "1a", 0.477, 0.9649, 0.9661], ["C", "1a", 0.5425, 0.2105, 0.3333], ["C", "1a", 0.5698, 0.1125, 0.4414], ["C", "1a", 0.7021, 0.9328, 0.4238], ["C", "1a", 0.6956, 0.2738, 0.5312], ["C", "1a", 0.742, 0.3404, 0.3521], ["C", "1a", 0.8345, 0.3728, 0.4665], ["C", "1a", 0.8369, 0.4241, 0.2747], ["C", "1a", 0.8614, 0.3059, 0.7241], ["C", "1a", 0.9173, 0.9924, 0.8005], ["C", "1a", 0.9255, 0.1946, 0.8185], ["C", "1a", 0.9527, 0.8935, 0.8918], ["C", "1a", 0.9792, 0.2976, 0.928], ["H", "1a", 0.0611, 0.2772, 0.1059], ["H", "1a", 0.093, 0.5057, 0.5945], ["H", "1a", 0.1051, 0.5987, 0.253], ["H", "1a", 0.2727, 0.6454, 0.4548], ["H", "1a", 0.2632, 0.9544, 0.4004], ["H", "1a", 0.2566, 0.1868, 0.4834], ["H", "1a", 0.3918, 0.6767, 0.6613], ["H", "1a", 0.3979, 0.2954, 0.3272], ["H", "1a", 0.4364, 0.5014, 0.8248], ["H", "1a", 0.446, 0.2175, 0.8866], ["H", "1a", 0.5037, 0.043, 0.0518], ["H", "1a", 0.5253, 0.103, 0.2566], ["H", "1a", 0.5854, 0.3751, 0.5669], ["H", "1a", 0.6155, 0.8267, 0.3549], ["H", "1a", 0.7352, 0.8652, 0.4998], ["H", "1a", 0.763, 0.405, 0.186], ["H", "1a", 0.8554, 0.9696, 0.4002], ["H", "1a", 0.878, 0.912, 0.7155], ["H", "1a", 0.9408, 0.7374, 0.8782], ["H", "1a", 0.9863, 0.4539, 0.9407], ["O", "1a", 0.0022, 0.7184, 0.0771], ["O", "1a", 0.0832, 0.9884, 0.192], ["O", "1a", 0.3493, 0.2449, 0.6828], ["O", "1a", 0.3757, 0.9634, 0.5682], ["O", "1a", 0.4889, 0.4832, 0.0262], ["O", "1a", 0.5131, 0.7572, 0.1388], ["O", "1a", 0.8096, 0.1894, 0.6244], ["O", "1a", 0.8481, 0.4803, 0.7368], ["N", "1a", 0.0313, 0.8955, 0.097], ["N", "1a", 0.4933, 0.6606, 0.0442]], "relaxed_in": "r²SCAN+rVV10", "starting_structure": "a measured one from the Crystallography Open Database"}, "values": {"refractive_index_at_long_wavelengths": 1.79, "electronic_permittivity": 3.19, "refractive_index_at_589_nm": 1.85, "refractive_index_at_589_nm_by_polarisation": {"at 7° from a": 1.59, "at 31° from b": 1.91, "at 22° from c": 2.01}, "birefringence_at_long_wavelengths": 0.351, "birefringence_at_589_nm": 0.42, "abbe_number": null, "onset_of_direct_absorption_at_1_per_μm_eV": 3.06, "onset_above_band_gap_eV": 0.4, "onset_of_direct_absorption_at_10_per_μm_eV": 3.91, "direct_absorption_at_589_nm_per_μm": 0, "efficiency_of_an_ideal_solar_cell_0.5_μm_thick_by_direct_absorption_percent": 3.0}, "ground_state": {"method": "r²SCAN+rVV10", "program": "dft", "energy_above_hull_meV_per_atom": 331, "magnetic_order": "none"}, "notes_on_the_results": {"notes": ["Every transition is moved up by 0.81 eV, which makes the least direct gap 2.65 eV, as in HSE06. That is also its band gap.", "The transition across r²SCAN+rVV10's least direct gap, at the zone-boundary point k = (0, 0, 0.5), is weak: its Kane energy 2|p|²/m is 0.01 eV, as a mean over polarisations. The first transition at that point whose mean Kane energy is 1 eV or more lies 2.21 eV higher.", "Direct absorption that is under 1 per μm, but can still matter in a thick piece, begins at the least direct gap of 2.65 eV.", "Some polarisation reaches 1 per μm at 3.03 eV, but from 3.36 to 3.69 eV none does, and only at 3.90 eV do they all. The first polarisation lies at 38° from c and the last at 5° from a, 74° apart. In between, the strongest absorption falls back to 0.00 per μm, at 3.50 eV.", "Up to 10 eV, the mean ε₂, smoothed by 0.1 eV, has 7 peaks, of which the lowest in energy and the most prominent are 0.12 at 3.2 eV, 2.7 at 4.2 eV, 5.7 at 6.2 eV and 1.2 at 8.2 eV.", "The mean index rises by 0.0551 from 656 to 486 nm, for an Abbe number of 15.4, which doesn't count, since the crystal absorbs at or near those wavelengths.", "Sunlight (AM1.5G) offers 4.5 mA/cm² above the band gap of 2.65 eV, of which a film 500 nm thick on a mirror, with no reflection at its front, absorbs 1.4. With only the radiative loss of a perfect absorber with that gap, a film's efficiency would be 3.0%.", "A weaker band lies below the main absorption, and the onset at 1 per μm may be either's.", "The remaining notes are on the crystal's structure and ground state.", "Its volume ends 8% smaller than in the measured structure from which it began. The calculation leaves out thermal and zero-point expansion.", "In our tests on crystals of molecules, so narrow a gap in r²SCAN+rVV10 was typically 25 to 40% narrower than HSE06's, which may itself be too narrow."]}, "run_times": {"this_property": ["HSE06 single point with band energies (55 atoms, 24 k-points, bands at 4 k-points): 71 s on 32 vCPUs (Intel Xeon).", "r²SCAN+rVV10 single point with independent-particle optics (55 atoms, 36 k-points, 18-point k-mesh for the optics, 218 bands, k·p interpolation between the k-points): 66 s on 16 vCPUs (Intel Xeon).", "r²SCAN+rVV10 single point with independent-particle optics (55 atoms, 36 k-points, 1 k-point for the optics, 71 empty bands): 49 s on 16 vCPUs (AMD EPYC).", "Together these used 69 vCPU-minutes."]}}